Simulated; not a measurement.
{"formula": "LuN", "space_group": "Fm-3m", "property": "the gap's shift by zero-point motion and by warming, and its slope", "method": {"name": "the gap with temperature, starting from the crystal as relaxed in r²SCAN", "program": "VASP 6.6.1; our DFT code; the learned potential PET-MAD; the learned potential PET-OMat", "settings": {"functional": "r2SCAN"}, "run_in": "r²SCAN", "by_quantity": ["band gap: r²SCAN's gap plus its shift to 300 K, by r²SCAN's harmonic phonons, and in part a learned potential's expansion of a structure that it relaxed and DFT didn't", "slope of the gap with temperature, zero-point shift of the gap: r²SCAN's harmonic phonons, and in part a learned potential's expansion of a structure that it relaxed and DFT didn't"], "in_general": "Second-order perturbation theory (Allen, Heine and Cardona, non-adiabatic) shifts the ground state's band edges by PBEsol's or r²SCAN's harmonic phonons, corrected for long polar waves. Thermal expansion comes from a learned potential, which relaxes the crystal itself, and its effect from the ground state's method. Anharmonicity, spin–orbit coupling and excitons are omitted. PBE's zero-point shifts mostly lie within 25% of measured ones (Miglio and others, 2020), and slopes are usually too gentle. A run that names no functional takes r²SCAN where the tool allows that for the crystal, and otherwise PBEsol. In our tests on 15 crystals, r²SCAN's zero-point shifts were 40% over measured ones at the median. PBEsol's shifts are ABINIT's or Quantum ESPRESSO 7.5's, with our own pseudopotentials. r²SCAN's are VASP's, from displaced supercells. Our scripts join the sums and work out α, the expansion, supercells' force constants and, outside ABINIT, the longest waves."}, "caution": "Some of these results are doubtful; see the notes after them.", "structure": {"cell": {"a": 4.737}, "sites": [["Lu", "4a", 0, 0, 0], ["N", "4b", 0.5, 0.5, 0.5]], "relaxed_in": "r²SCAN", "starting_structure": "a measured one from the Crystallography Open Database"}, "values": {"zero-point_shift_of_the_gap_with_r²SCAN's_phonons_in_meV": -20, "shift_of_the_gap_at_300_K_from_the_static_crystal's_with_r²SCAN's_phonons_in_meV": 47, "change_of_the_gap_with_temperature_near_300_K_with_r²SCAN's_phonons_in_meV/K": 0.303, "change_of_the_gap_with_temperature_near_300_K_at_a_fixed_lattice_with_r²SCAN's_phonons_in_meV/K": 0.217, "zero-point_shift_of_the_gap_at_a_fixed_lattice_with_r²SCAN's_phonons_in_meV": -41, "shift_of_the_gap_at_300_K_at_a_fixed_lattice_with_r²SCAN's_phonons_in_meV": 10, "band_gap_at_300_K_with_r²SCAN's_phonons_in_eV": 0.24, "Fröhlich_coupling_α_of_the_more_strongly_coupled_carrier_with_r²SCAN's_phonons": 0.8}, "notes_on_the_results": {"notes": ["The gap with temperature, by the non-adiabatic theory of Allen, Heine and Cardona in VASP, with r²SCAN's electrons and harmonic phonons in the ground state's own cell. Between the ground state's band edges this calculation has a gap of 0.64 eV.", "At a fixed lattice, zero-point motion moves the valence edge (at Γ) by +46 meV and the conduction edge (at X) by +5, and so the gap by −41. At 300 K these are +27, +37 and +10 meV.", "For comparison, the long-range field of polar phonons alone would bind a hole by 51 meV (α = 0.75, with ⟨√m⟩² = 0.48 electron masses), and an electron by 37 meV (α = 0.55, with ⟨√m⟩² = 0.25 electron masses). That is Fröhlich's αħω, with ε∞ = 10.8, ε₀ = 64.6 and a mean polar phonon of 68 meV. The Born charges and ε∞ are by perturbation theory in our DFT code, with r²SCAN.", "The phonons' mean energy is 36 meV. The atoms' root mean square displacements along one axis at 0 and 300 K are, in pm: N 5.4 and 6.7; Lu 2.8 and 5.7.", "The thermal expansion is by the quasi-harmonic approximation to first order, in the learned potential PET-MAD, on a structure that the potential relaxed and DFT didn't. Put on the ground state's own cell, it changes the volume by +0.54% at 0 K and +0.96% at 300 K. In r²SCAN that moves the gap by +21 and +37 meV, with a slope of +0.085 meV/K near 300 K. A second learned potential, PET-OMat, gives its own expansion, likewise of a structure that it relaxed, by which the gap in r²SCAN moves by +22 and +43 meV, with a slope of +0.105 meV/K. Such potentials' expansions are typically 10 to 20% off measurement.", "In all, the gap lies −20 meV from the static crystal's at 0 K, and +47 meV at 300 K. Near 300 K it changes by +0.303 meV/K: +0.217 by vibrations and +0.085 by expansion. With r²SCAN's static gap of 0.20 eV, that leaves 0.24 eV at 300 K.", "The phonons were calculated in one supercell, of 54 atoms and with one wave vector for its electrons, and interpolated to a mesh of 36×36×36, with a correction for longer polar waves. Halving that mesh moves the shifts at 0 and 300 K by 7 and 6 meV, and the slope by 0.01 meV/K. Spin–orbit coupling is left out, which with Lu can change an edge and its shift."], "on_the_method": {"caveats": ["A second learned potential, PET-OMat, gives its own expansion, likewise of a structure that it relaxed, by which the gap in r²SCAN moves by +22 and +43 meV, with a slope of +0.105 meV/K. Such potentials' expansions are typically 10 to 20% off measurement."]}}, "run_times": {"this_calculation": ["Our DFT code, r²SCAN single point, 8 runs (2 atoms): from 4 s (9×9×9 k-mesh) to 5 s (11×11×11 k-mesh) on 4 vCPUs (Intel Xeon), summing to 35 s.", "Our DFT code, r²SCAN DFPT permittivity and Born charges with their ground state (2 atoms, 9×9×9 k-mesh, 14×14×14 k-mesh for the density and further k-points of its own for the field's response): 10 s on 4 vCPUs (Intel Xeon).", "The learned potential PET-MAD, relaxation, and quasi-harmonic phonons in supercells (2-atom unit cell): 28 s on 4 vCPUs (Intel Xeon).", "Our DFT code, r²SCAN single point with band energies, 7 runs (2 atoms, 9×9×9 k-mesh, bands at 146 k-points): 4 to 5 s each on 4 vCPUs (Intel Xeon), summing to 31 s.", "The learned potential PET-OMat, relaxation, and quasi-harmonic phonons in supercells (2-atom unit cell): 21 s on 4 vCPUs (Intel Xeon)."]}}